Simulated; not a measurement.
{"what": "The passage of one N atom through monolayer h-BN with a four-atom hole (one N and its three neighbours).", "series": ["Non-metal atoms through monolayer h-BN with a four-atom hole (one N and its three neighbours) (the atom changes)", "N atoms through openings in monolayer h-BN (the opening changes)"], "method": "Plane-wave PAW DFT in VASP 6.6.1, with Gaussian smearing of 0.01 eV, and a correction of the energy for the cell's dipole. Structures, and every value that names no other method, are from r²SCAN+rVV10 on Γ alone, at its own lattice constant. Structures, paths and vibrations are on quicker settings (450 eV, coarser grids and softer datasets), and the values under energies are single points at 500 eV. At each minimum and top the next lower total moment was tried too. So was the next higher, if the free guest and the empty sheet have that much, if moments were opposed, or if the gap for turning a spin was under 1.2 eV. Where a low-lying state had two or more unpaired electrons on separate atoms, one start with those opposed was tried as well. The values of HSE06+D3(BJ), rev-vdW-DF2, RPBE+D3(0) are single points at those structures, from r²SCAN+rVV10's lowest spin state and any of another total within 0.4 eV, and not their own minima or saddles. D3 is added by the library dftd3, with no three-body term. The periodic cell is neutral, with one guest, and the sheet free-standing, with no substrate or field. Spin is collinear, with no spin–orbit coupling. Energies are static, with no zero-point or thermal terms, except where they say so.", "search": "The learned potential PET-MAD-S 1.6 proposed the structures: it dropped the atom on up to ten spots of each face (or of one, where they're alike) and put it at 16 random places in the sheet, all within 3.1 Å of the defect's middle. The minima and tops given here were then relaxed in r²SCAN+rVV10, with every atom free and the cell fixed, by our own optimiser. A hop's images were roughly relaxed across it, each with a spring to its proposed place, and its saddle was then converged with no spring. A saddle's order was tested only in the guest's own vibrations. The atom was also dropped into the widest channel in r²SCAN+rVV10 itself, and straight over the potential's best landing if that lay within the sheet and no other drop had reached it. The path is the lowest over all those hops, which may be joined through copies by symmetry. Hops that looked far lower than the highest weren't climbed. No path was tried on which the atom stays behind in place of one of the sheet's, or carries one away, so a lower route may exist.", "lab_check": "This kind missed its only measured barrier: r²SCAN+rVV10 gives 4.2 eV for H through flat graphene, four times the 1.0 eV that one lab infers for it (Sun et al., arXiv:1912.09220), perhaps of another process. H's binding to graphene is within 3% of a value inferred from its lifetime on graphite, and Si's bond in graphene's vacancy within 4% of its imaged length. Six of seven observed sites or moments are right. The exception is H on h-BN, which is seen on B in a thin film, and here rests unbonded. Nothing is checked for the chalcogenides, or for a barrier at a defect.", "known_errors": "The search can miss a lower path or minimum. Two random cases that were searched again, harder and from another seed, gave the same within 1 meV, which is too few to say how often. The cell's size is still untested for atoms. The other functionals are at the main one's lattice constant, so part of their spread is strain. In graphene and h-BN, RPBE gains about 0.8 eV for each Å by which the sheet's bonds lengthen in all, which can be most of a low barrier, and rev-vdW-DF2 a third of that. ", "definitions": "A minimum counts if the guest has pulled none of the sheet's atoms from its place and lies within 3.9 Å of the defect's axis, or else only where no other was found. A landing is the lowest such one that an atom dropped from that side relaxed into, which can lie within the sheet, or any lower one on the paths at over 0.5 Å from the middle on that side, if the way from there has the same top. A barrier is the path's top over that landing, so it leaves out the energy to get away again afterwards. The binding energy is the free atom's and the empty sheet's, less that of the deepest minimum that counts, which needn't lie on the path. A height is over the sheet's middle plane, as that lies about the atom. ", "empty_sheet": {"cell": "B33N35", "lattice_constant_A": 2.498, "faces_are_alike": true, "widest_straight_channel_radius_to_the_nuclei_A": 2.3, "buckling_A": 0.0, "cell_moment_muB": 0, "gap_between_the_cells_levels_at_Γ_eV": {"r²SCAN+rVV10": 2.36, "HSE06+D3(BJ)": 3.55}, "about": "It was relaxed from the lowest form that an earlier search, in our DFT code, had found from starts near the plain cut. One whose atoms have hopped to other sites could be lower.", "largest_move_as_the_opening_relaxed_A": 0.48}, "free_atom_moment_muB": {"r²SCAN+rVV10": 3.0, "HSE06+D3(BJ)": 3.0, "rev-vdW-DF2": 3.0, "RPBE+D3(0)": 3.0}, "outcome": "From above the atom relaxes as far as it does from below, so no barrier was found on the way in. What holds it back is the depth of its minimum. Another drop stopped further out, at a height of 2.4 Å and 7.3 eV higher in r²SCAN+rVV10, and the hop in from there wasn't climbed. In r²SCAN+rVV10 the opening holds the atom 7.3 eV more tightly than the perfect sheet's face does, so getting away costs more than passing. The guest is one of the sheet's own elements, so it can fill an empty site, or change places with one of the sheet's atoms. Only its own passage was searched, and such an exchange may be far easier, so no rate is given.", "energies": {"barrier_from_above_eV": {"r²SCAN+rVV10": 0.0}, "binding_energy_eV": {"r²SCAN+rVV10": 7.51, "HSE06+D3(BJ)": 7.35, "rev-vdW-DF2": 7.33, "RPBE+D3(0)": 6.91}, "deepest_minimum_over_half_a_molecule_of_N₂_eV": {"r²SCAN+rVV10": -2.74, "HSE06+D3(BJ)": -2.48, "rev-vdW-DF2": -2.22, "RPBE+D3(0)": -1.88}, "deepest_minimum_over_an_adatom_on_the_perfect_sheet_eV": {"r²SCAN+rVV10": -7.34, "HSE06+D3(BJ)": -7.15, "rev-vdW-DF2": -6.82, "RPBE+D3(0)": -6.49}}, "agreement": {"binding_energy": "The 4 functionals span 0.60 eV (8% of r²SCAN+rVV10's value), and agree on the sign."}, "landing_from_above": {"height_A": 0.0, "nearest_neighbours_A": {"N": [1.31, 1.31]}, "moment_in_the_guest's_paw_sphere_muB": 0.0, "guest_bader_charge_e": 0.07, "largest_move_of_a_sheet_atom_A": 0.37, "sheet_bonds_opened": ["N–N from 1.76 to 2.27 Å"], "cell_moment_muB": {"r²SCAN+rVV10": 1.0, "HSE06+D3(BJ)": 1.0, "rev-vdW-DF2": 1.0, "RPBE+D3(0)": 1.0}, "gap_between_the_cells_levels_at_Γ_eV": {"r²SCAN+rVV10": 0.43, "HSE06+D3(BJ)": 0.95}}, "held_in_the_widest_channel": {"about": "In r²SCAN+rVV10 on the quicker settings, with the atom held at the height at which that is narrowest, and all else roughly relaxed on a spring. It needn't be a minimum or a saddle.", "over_the_free_atom_eV": 0.53}, "structures": {"about": "Cartesian positions in Å, from r²SCAN+rVV10, of the guest and then of 24 of the sheet's atoms about its way.", "cell": [[14.99, 0.0, 0.0], [-7.495, 12.982, 0.0], [0.0, 0.0, 14.0]], "empty": ["B -2.51 2.80 0.00", "N -1.39 1.83 0.00", "B 1.17 -3.57 0.00", "N 2.44 -4.28 0.00", "N 0.88 -2.12 0.00", "N 2.28 0.29 0.00", "B 0.00 2.40 0.00", "N 1.39 1.83 0.00", "B 3.66 -3.51 0.00", "B 2.08 -1.20 0.00", "N 3.52 -2.03 0.00", "B 3.68 0.77 0.00", "B 2.51 2.80 0.00", "N 3.78 2.18 0.00", "B -3.66 -3.51 0.00", "N -2.44 -4.28 0.00", "N -3.52 -2.03 0.00", "B -3.67 0.77 0.00", "N -2.28 0.29 0.00", "N -3.78 2.18 0.00", "B -1.17 -3.57 0.00", "N 0.00 -4.37 0.00", "B -2.08 -1.20 0.00", "N -0.88 -2.12 0.00"], "landing_from_above": ["N 0.00 -1.49 0.00", "B -2.51 2.85 0.00", "N -1.31 2.13 0.00", "B 1.23 -3.64 0.00", "N 2.48 -4.31 0.00", "N 1.14 -2.15 0.00", "N 2.48 0.07 0.00", "B 0.00 2.67 0.00", "N 1.31 2.13 0.00", "B 3.73 -3.57 0.01", "B 2.43 -1.32 0.00", "N 3.68 -2.12 0.01", "B 3.72 0.75 0.00", "B 2.51 2.85 -0.01", "N 3.78 2.18 -0.01", "B -3.73 -3.57 0.00", "N -2.48 -4.31 -0.01", "N -3.68 -2.12 0.01", "B -3.72 0.74 0.01", "N -2.48 0.07 0.01", "N -3.78 2.18 0.01", "B -1.23 -3.64 -0.01", "N 0.00 -4.35 -0.01", "B -2.43 -1.32 0.00", "N -1.14 -2.15 0.00"]}, "run_times": ["r²SCAN+rVV10 relaxations of the perfect sheet's unit in VASP, at eight lattice constants (2 atoms): 412 s on 8 vCPUs (AMD EPYC).", "r²SCAN+rVV10 relaxation in VASP, with any trials of other spin states, 6 runs (68 to 69 atoms): 236 to 14,245 s each on 16 vCPUs (AMD EPYC, Intel Xeon).", "a search for resting places and paths, by the learned potential PET-MAD-S 1.6 (69 atoms): 95 s on 8 vCPUs (Intel Xeon).", "r²SCAN+rVV10 relaxation of one image across its path, in VASP (69 atoms): 4,465 s on 16 vCPUs (AMD EPYC).", "single points in VASP, with any trials of other spin states, by r²SCAN+rVV10, rev-vdW-DF2, RPBE+D3(0), 2 runs (68 to 69 atoms): 485 to 2,409 s each on 16 vCPUs (AMD EPYC, Intel Xeon).", "single points in VASP, with any trials of other spin states, by r²SCAN+rVV10, HSE06+D3(BJ), 2 runs (68 to 69 atoms): 262 to 1,676 s each on 32 vCPUs (AMD EPYC, Intel Xeon).", "single points in VASP, with any trials of other spin states, by r²SCAN+rVV10, rev-vdW-DF2, RPBE+D3(0), 2 runs (1 to 2 atoms): 128 to 479 s each on 8 vCPUs (AMD EPYC).", "single points in VASP, with any trials of other spin states, by r²SCAN+rVV10, HSE06+D3(BJ), 2 runs (1 to 2 atoms): 149 to 303 s each on 8 vCPUs (AMD EPYC).", "single points in VASP, with any trials of other spin states, by r²SCAN+rVV10 (1 atoms): 145 s on 8 vCPUs (AMD EPYC).", "r²SCAN+rVV10 relaxation in VASP, with any trials of other spin states (2 atoms): 235 s on 8 vCPUs (AMD EPYC)."]}